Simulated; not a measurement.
{"formula": "La2Rh3Au", "space_group": "R-3m", "property": "optical response and colour of a metal", "method": {"name": "r²SCAN", "program": "dft", "known_error": "In our tests on 21 metals, its reflectance near 633 nm missed the measured one by 4 percentage points in the median, but by 19 to 28 in copper, TiN and AuAl₂, and in an earlier test by 38 in VN."}, "notes": ["The spectrum is that of independent particles, without local fields or spin–orbit coupling. The free electrons' damping isn't calculated, but taken as 0.1 eV. The transitions between bands are smeared by 0.1 eV, and their lifetimes, which would smooth peaks and dips, are left out.", "A reflectance is a flat surface's at normal incidence, and the colour is that of its mirror reflection in daylight. They and ε are means over polarisations. The film is free-standing and has that mean ε, and the sunlight is AM1.5G. The sphere is far smaller than the wavelength, and a value for a range is a mean over photon energy. The dip is the lowest clear local minimum from 390 to 750 nm, and its place is only rough.", "r²SCAN misplaces the f levels of La, so the transitions from or to them are unreliable.", "The lowest plasmon is taken as the first energy at which ε₁ rises through zero with an ε₂ under 2, or under 5 if that zero is sharp. The strongest peak of energy loss can lie far higher. Over 8 eV ε₁ often grazes zero, so the plasmon can be many eV wide, and another zero could have counted. Its energy hasn't been tested against measurement."], "values": {"unscreened_plasma_energy_of_free_electrons_eV": 3.67, "polarisation_of_plasmon_and_onset": "none, as they are those of the mean ε", "lowest_plasmon_eV": 9.83, "interband_onset_eV": null, "reflectance_percent": {"450 nm": 53, "550 nm": 53, "633 nm": 60, "650 nm": 62}, "permittivity_at_633_nm": {"ε1": -4.8, "ε2": 22}, "dip_in_reflectance": {"wavelength_nm": 490, "reflectance_percent": 51}, "interband_ε2": {"0.5 eV": 48, "0.75 eV": 42, "1 eV": 37, "1.25 eV": 41, "1.5 eV": 40, "2 eV": 21, "3 eV": 19, "5 eV": 7.0}, "plasmonic_quality_−ε1/ε2_at_633_nm": 0.22, "colour_CIELAB": {"L*": 79, "a*": 4, "b*": 2, "C*": 4}, "sunlight_absorbed_by_an_opaque_piece_percent": 40, "daylight_through_a_10_nm_film_percent": 22, "width_of_hyperbolic_range_eV": 0.0, "absorption_of_a_small_sphere_in_water_um2_per_um3": {"400 to 700 nm": 13, "700 to 1350 nm": 3.4}, "mean_interband_ε2_from_800_to_2500_nm": 41}, "structure": {"cell": {"a": 5.534, "c": 13.192}, "sites": [["La", "6c", 0, 0, 0.3759], ["Rh", "9d", 0.5, 0, 0.5], ["Au", "3a", 0, 0, 0]], "relaxed_in": "r²SCAN", "starting_structure": "a calculated one from the Alexandria database"}, "ground_state": {"method": "r²SCAN", "program": "dft", "energy_above_hull_meV_per_atom": 47, "magnetic_order": "none"}, "notes_on_the_results": {"notes": ["The mean ε₁ first rises through zero at 0.69 eV, but with an ε₂ of 47 that is too damped to count as a plasmon. The lowest zero that is sharp, or has little loss, is the plasmon at 9.83 eV.", "The mean ε₂ of the transitions between bands is already over 1 at 0.3 eV, the lowest energy that is looked at, so no onset is given. A clear window, in which it stays under 1 just above the plasmon, is looked for only where the plasmon lies under 5 eV.", "At 633 nm, depending on the polarisation, it reflects 61% across c and 58% along c, a contrast of 3 points.", "The absorption of a small sphere of it in water has no strong, clear peak between 0.5 and 5 eV, but rises to 75 μm² per μm³ by 5 eV. The sphere's plasmon needs ε₁ near −3.5 and a small ε₂.", "From 2.08 eV to 2.46 eV, ε₁ is negative for one polarisation and positive for another, and that is the widest of several such stretches. But to count as hyperbolic it has to be larger in size than ε₂ in both, and no such range is 0.05 eV wide. Within that stretch it comes nearest at 2.20 eV, where ε is −1.4 + 17i across c and 1.7 + 22i along c."]}, "run_times": {"this_property": ["r²SCAN single point with independent-particle optics (6 atoms, 8×8×8 k-mesh, 121 bands, k·p interpolation between the k-points): 73 s on 4 vCPUs (Intel Xeon)."]}}